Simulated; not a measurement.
{"formula": "BaBrF", "space_group": "P4/nmm", "property": "electronic permittivity and Born charges", "method": {"name": "HSE06 perturbation theory, with the ions held, on the structure from r²SCAN+rVV10", "program": "dft", "known_error": "In our tests of HSE06 on 19 crystals without moments, the electronic permittivity was typically 2% from the measured one, and at worst 35% too low."}, "notes": ["The indices and the reflectance, at normal incidence, hold well below the gap and above the vibrations, and the polarisability is by Clausius and Mossotti's relation. A single permittivity is a mean over directions, and the single index and the reflectance follow from the mean electronic permittivity. The principal indices are listed lowest first, and the birefringence is their spread.", "Tensors have x along a and y in the plane of a and b, and a Born tensor is that of the atom at its site's listed position, with a row for each direction of the field.", "The structure's stability wasn't tested in HSE06.", "The remaining notes are on the crystal's structure and ground state.", "The gap of a halide in r²SCAN+rVV10 is typically 25 to 35% too narrow, by our tests."], "caution": "Some of these results are doubtful; see the notes after them.", "structure": {"origin_choice": 2, "cell": {"a": 4.497, "c": 7.394}, "sites": [["Ba", "2c", 0.25, 0.25, 0.1913], ["Br", "2c", 0.25, 0.25, 0.6506], ["F", "2a", 0.75, 0.25, 0]], "relaxed_in": "r²SCAN+rVV10", "starting_structure": "a measured one from the Crystallography Open Database"}, "values": {"electronic_permittivity": 3.05, "refractive_index": 1.75, "principal_refractive_indices": [1.732, 1.754, 1.754], "birefringence": 0.022, "reflectance_below_the_gap": 0.074, "electronic_polarisability_Å3_per_formula_unit": 7.25, "electronic_permittivity_tensor": [[3.08, 0, 0], [0, 3.08, 0], [0, 0, 3.0]], "born_charges_e": [{"site": "Ba", "mean": 2.71, "tensor": [[2.72, 0, 0], [0, 2.72, 0], [0, 0, 2.71]]}, {"site": "Br", "mean": -1.23, "tensor": [[-1.28, 0, 0], [0, -1.28, 0], [0, 0, -1.13]]}, {"site": "F", "mean": -1.48, "tensor": [[-1.43, 0, 0], [0, -1.43, 0], [0, 0, -1.58]]}]}, "measured": ["The measured refractive index is 1.724, for light polarised along c, on a powder (Swanson et al., NBS Monograph 25, Section 10, 1972).", "The measured refractive index is 1.738, for light polarised in the basal plane, on a powder (Swanson et al., NBS Monograph 25, Section 10, 1972).", "An index that is measured with visible or near-infrared light lies above its long-wavelength limit, and the more so the nearer the light is to the gap."], "ground_state": {"method": "r²SCAN+rVV10", "program": "dft", "energy_above_hull_meV_per_atom": 0, "magnetic_order": "none"}, "notes_on_the_results": {"notes": ["Those differ slightly, which adds to the error of any difference between the runs, and can by itself fail a check.", "The field's first k-mesh was too coarse, so HSE06's response is from a finer one."]}, "run_times": {"this_property": ["HSE06 single point (6 atoms, 16 k-points): 6 s on 16 vCPUs (AMD EPYC).", "HSE06 DFPT permittivity and Born charges with their ground state (6 atoms, 16 k-points): 89 s on 16 vCPUs (AMD EPYC).", "HSE06 DFPT permittivity and Born charges with their ground state (6 atoms, 64 k-points, further k-points of its own for the field's response): 30 s on 16 vCPUs (AMD EPYC).", "Together these used 33 vCPU-minutes."]}}